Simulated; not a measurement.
{"formula": "Pr2NiO4", "space_group": "I4/mmm", "property": "electric field gradients and quadrupole couplings", "method": {"name": "r²SCAN+U (U = 2.4 eV on Ni)", "program": "our DFT code", "known_error": "In our tests on 74 crystals, none a known magnet or with a U, 83 quadrupole couplings lay typically 10% from the measured ones, but small ones can be far off, and in four salts with nearly degenerate d orbitals Fe's Mössbauer splittings were mostly 1.6 to 3 times too large."}, "notes": ["The gradients are for atoms at rest. Vzz is the tensor's principal value of largest size. A coupling is the size of eQVzz/h, for the isotope's tabulated quadrupole moment Q (Stone, IAEA, INDC(NDS)-0833, 2021). A site's number counts its element's sites in the structure's order.", "The gradient at Ni is less sure than the known error says. In our repeats of gradients over 0.3 × 10²¹ V/m² that passed our other checks, our DFT code's and VASP's sizes differed by over a quarter at 17 of 48 sites of Ni and 12 of 44 of Ir, against 4% of all others.", "The gradients are those of the magnetic state, whose order, uneven filling of the orbitals or slight distortion can give a site a gradient or an asymmetry that the structure's symmetry forbids. Where it makes a site's atoms differ, the largest is given. An NQR line leaves out the hyperfine field of that order, which would split it.", "Any hyperfine field from the 4f moments of Pr is left out.", "The remaining notes are on the crystal's structure and ground state.", "A real form can lie above another if it is made at high pressure or temperature. DFT can also misrank two forms, as r²SCAN puts rutile above anatase, and hcp Co above bcc.", "Pr is calculated as trivalent, with its 4f electrons held in the core, so their moment and levels are left out. Its PAW file is pslibrary's, regenerated with an added f projector that was set by agreement with VASP.", "Pr's filled 4f level can really lie above the anions' bands, and narrow the gap greatly.", "In our tests on oxides of divalent Mn or Ni, the gap in r²SCAN with a U was mostly too narrow, by up to 1.8 eV.", "r²SCAN+U can choose the wrong magnetic order, or give one to a crystal that really has none."], "caution": "The crystal's structure or ground state is in some doubt; see the notes after the results.", "values": {"sites": {"Pr": {"Vzz_1e21_V_per_m2": null}, "Ni": {"Vzz_1e21_V_per_m2": 11.3, "asymmetry": 0.0, "isotope": "61Ni", "quadrupole_coupling_size_MHz": 44.2, "highest_NQR_line_MHz": 22.1}, "O1": {"Vzz_1e21_V_per_m2": 2.64, "asymmetry": 0.4, "Vzz_axis": "at right angles to c (towards a neighbouring Ni)", "isotope": "17O", "quadrupole_coupling_size_MHz": 1.64, "highest_NQR_line_MHz": 0.477}, "O2": {"Vzz_1e21_V_per_m2": -1.19, "asymmetry": 0.0, "Vzz_axis": "along c (along its bonds to Ni and Pr)", "isotope": "17O", "quadrupole_coupling_size_MHz": 0.737, "highest_NQR_line_MHz": 0.221}}}, "structure": {"cell": {"a": 3.849, "c": 12.441}, "sites": [["Pr", "4e", 0, 0, 0.3645], ["Ni", "2a", 0, 0, 0], ["O", "4c", 0, 0.5, 0], ["O", "4e", 0, 0, 0.1767]], "relaxed_in": "r²SCAN+U (U = 2.4 eV on Ni)", "starting_structure": "a calculated one from the Materials Project"}, "ground_state": {"method": "r²SCAN+U", "program": "our DFT code", "energy_above_hull_meV_per_atom": 21, "magnetic_order_without_4f_moments": "antiferromagnetic"}, "notes_on_the_results": {"notes": ["In 10²¹ V/m², Vzz comes out as −16.0 (asymmetry 0.00) at Pr. That isn't given as a value, since the 4f electrons are frozen as a round shell, which leaves out their own gradient.", "By Löwdin's projections, O1's p orbital along the axis of Vzz holds 1.69 electrons, and the two across it 1.71 each on average; O2's p orbital along the axis of Vzz holds 1.69 electrons, and the two across it 1.68 each on average. These counts move charge from anions to cations, so they compare only between sites with like neighbours, and to about 0.03 electron. In our tests an imbalance of under 0.2 electron followed the gradient poorly.", "The remaining notes are on the crystal's structure and ground state.", "Another structure of this formula, a measured one (COD 1006010) in space group Cmce, lies 8 meV per atom below the crystal."]}, "run_times": {"this_property": ["Our DFT code, r²SCAN+U single point with electric field gradients (14 atoms, 200 k-points, spin-polarised): 13 s on 16 vCPUs (AMD EPYC).", "Our DFT code, r²SCAN+U single point (14 atoms, 200 k-points, spin-polarised): 18 s on 16 vCPUs (AMD EPYC).", "Together these used 8.3 vCPU-minutes."]}}